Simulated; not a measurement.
{"formula": "CaFeP2O7", "space_group": "P2_1/c", "property": "electric field gradients and quadrupole couplings", "method": {"name": "r²SCAN+U (U = 2.5 eV on Fe)", "program": "dft", "known_error": "In our tests on 74 crystals, none a known magnet or with a U, 83 quadrupole couplings lay typically 10% from the measured ones, but small ones can be far off, and in four salts with nearly degenerate d orbitals Fe's Mössbauer splittings were mostly 1.6 to 3 times too large."}, "notes": ["The gradients are for atoms at rest. Vzz is the tensor's principal value of largest size. A coupling is the size of eQVzz/h, for the isotope's tabulated quadrupole moment Q (Stone, IAEA, INDC(NDS)-0833, 2021). A site's number counts its element's sites in the structure's order.", "The gradients are those of the magnetic state, whose order, uneven filling of the orbitals or slight distortion can give a site a gradient or an asymmetry that the structure's symmetry forbids. Where it makes a site's atoms differ, the largest is given. An NQR line leaves out the hyperfine field of that order, which would split it.", "The remaining notes are on the crystal's structure and ground state.", "In our tests on oxides, the gap in r²SCAN with a U missed measured ones by 0.5 eV on average, and was about as often too wide as too narrow.", "r²SCAN+U can choose the wrong magnetic order, or give one to a crystal that really has none."], "caution": "The crystal's structure or ground state is in some doubt; see the notes after the results.", "values": {"sites": {"Ca": {"Vzz_1e21_V_per_m2": 4.03, "asymmetry": 0.21, "isotope": "43Ca", "quadrupole_coupling_size_MHz": 3.97, "highest_NQR_line_MHz": 0.848}, "Fe": {"Vzz_1e21_V_per_m2": 17.6, "asymmetry": 0.16}, "P1": {"Vzz_1e21_V_per_m2": 6.52, "asymmetry": 0.25}, "P2": {"Vzz_1e21_V_per_m2": 6.25, "asymmetry": 0.23}, "O1": {"Vzz_1e21_V_per_m2": 9.52, "asymmetry": 0.2, "Vzz_axis": "towards a neighbouring P", "isotope": "17O", "quadrupole_coupling_size_MHz": 5.89, "highest_NQR_line_MHz": 1.75}, "O2": {"Vzz_1e21_V_per_m2": 9.26, "asymmetry": 0.48, "Vzz_axis": "towards a neighbouring P", "isotope": "17O", "quadrupole_coupling_size_MHz": 5.73, "highest_NQR_line_MHz": 1.65}, "O3": {"Vzz_1e21_V_per_m2": 9.45, "asymmetry": 0.17, "Vzz_axis": "towards a neighbouring P", "isotope": "17O", "quadrupole_coupling_size_MHz": 5.85, "highest_NQR_line_MHz": 1.74}, "O4": {"Vzz_1e21_V_per_m2": 14.3, "asymmetry": 0.32, "Vzz_axis": "at 15° to its shortest bond (to P)", "isotope": "17O", "quadrupole_coupling_size_MHz": 8.84, "highest_NQR_line_MHz": 2.6}, "O5": {"Vzz_1e21_V_per_m2": 9.31, "asymmetry": 0.33, "Vzz_axis": "towards a neighbouring P", "isotope": "17O", "quadrupole_coupling_size_MHz": 5.76, "highest_NQR_line_MHz": 1.69}, "O6": {"Vzz_1e21_V_per_m2": 8.83, "asymmetry": 0.45, "Vzz_axis": "towards a neighbouring P", "isotope": "17O", "quadrupole_coupling_size_MHz": 5.47, "highest_NQR_line_MHz": 1.58}, "O7": {"Vzz_1e21_V_per_m2": 9.33, "asymmetry": 0.63, "Vzz_axis": "towards a neighbouring P", "isotope": "17O", "quadrupole_coupling_size_MHz": 5.78, "highest_NQR_line_MHz": 1.62}}}, "structure": {"cell": {"a": 7.395, "b": 8.741, "c": 9.12, "beta": 117.48}, "sites": [["Ca", "4e", 0.2379, 0.052, 0.3857], ["Fe", "4e", 0.2648, 0.0671, 0.8785], ["P", "4e", 0.0307, 0.7486, 0.9675], ["P", "4e", 0.4616, 0.7314, 0.2701], ["O", "4e", 0.0264, 0.106, 0.6431], ["O", "4e", 0.0542, 0.6085, 0.3844], ["O", "4e", 0.1061, 0.2336, 0.9512], ["O", "4e", 0.2494, 0.6943, 0.1103], ["O", "4e", 0.3867, 0.2382, 0.2982], ["O", "4e", 0.4504, 0.6215, 0.8536], ["O", "4e", 0.4909, 0.5913, 0.3802]], "relaxed_in": "r²SCAN+U (U = 2.5 eV on Fe)", "starting_structure": "a calculated one from the Materials Project"}, "ground_state": {"method": "r²SCAN+U", "program": "dft", "energy_above_hull_meV_per_atom": 20, "magnetic_order": "antiferromagnetic"}, "notes_on_the_results": {"notes": ["By Löwdin's projections, O1's p orbital along the axis of Vzz holds 1.57 electrons, and the two across it 1.79 each on average; O3's p orbital along the axis of Vzz holds 1.57 electrons, and the two across it 1.79 each on average; O4's p orbital along the axis of Vzz holds 1.48 electrons, and the two across it 1.83 each on average. These counts move charge from anions to cations, so they compare only between sites with like neighbours, and to about 0.03 electron. In our tests such counts followed large changes of a gradient, but not always those of about 10%.", "The remaining notes are on the crystal's structure and ground state.", "The crystal lies 20 meV per atom above another structure of this formula, one from the Materials Project in space group P-1.", "The electrons with a U may settle in several states, and this is the lowest that a search found in this cell."]}, "run_times": {"this_property": ["r²SCAN+U single point with electric field gradients (44 atoms, 72 k-points, spin-polarised): 81 s on 16 vCPUs (AMD EPYC).", "r²SCAN+U single point (44 atoms, 72 k-points, spin-polarised): 2.3 min on 16 vCPUs (AMD EPYC).", "Together these used 58 vCPU-minutes."]}}